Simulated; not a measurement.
{"formula": "Ba2ScMoO6", "space_group": "P4_2/mnm", "property": "band gap and magnetic moments under pressure", "method": {"name": "r²SCAN+U (U = 2.7 eV on Mo), from cells of slightly less and more volume with the shape and atoms relaxed, at 0 K", "program": "dft", "known_error": "In our tests of r²SCAN on nine mostly stiff crystals without moments, the gap's dE/d ln V was on average 1.0 eV from the measured one and its dE/dP 7 meV per GPa, though a soft crystal's error per GPa can be many times that, and those tests say nothing of a magnet's slopes."}, "notes": ["The remaining notes are on the crystal's structure and ground state.", "The gap in r²SCAN+U may be too narrow, but a U on Mo or W can also open a gap in a crystal that is really a metal.", "r²SCAN+U can choose the wrong magnetic order, or give one to a crystal that really has none.", "A U can give moments to a compound with one d electron that really has none, as it does the metal SrVO₃, and VO₂, whose ions really pair."], "structure": {"cell": {"a": 5.781, "c": 8.243}, "sites": [["Ba", "4d", 0, 0.5, 0.25], ["Sc", "2a", 0, 0, 0], ["Mo", "2b", 0, 0, 0.5], ["O", "4e", 0, 0, 0.2551], ["O", "4f", 0.254, 0.254, 0], ["O", "4g", 0.2651, 0.7349, 0]], "relaxed_in": "r²SCAN+U (U = 2.7 eV on Mo)", "starting_structure": "a guess, made by putting other elements into a known structure and scaling its cell"}, "values": {"gap_slope_with_pressure_meV_per_GPa": -13.2, "gap_slope_with_log_volume_eV": 2.09, "least_direct_gap_slope_with_log_volume_eV": null, "log_moment_slope_with_log_volume": 0.3, "hydrostatic_bulk_modulus_GPa": 158}, "ground_state": {"method": "r²SCAN+U", "program": "dft", "energy_above_hull_meV_per_atom": 0, "band_gap_eV": 0.66, "magnetic_order": "ferromagnetic"}, "notes_on_the_results": {"notes": ["With 2% less and more volume (steps of 0.02 in ln V), and the shape and atoms relaxed, in the same magnetic order, the pressure changes by +3.31 and −3.01 GPa, which is a bulk modulus of 158 GPa. Each 1% of volume changes a by 0.33% and c by 0.34%.", "The r²SCAN+U gap changes by −42 meV when squeezed and by +42 meV when stretched, so dE/d ln V is 2.09 eV and dE/dP is −13.2 meV per GPa.", "The least direct gap is given no slope, since the cell folds the bands of a smaller one.", "The integral of the spin density's size, which is 0.12 μB per atom, changes by −0.59% when squeezed and by +0.61% when stretched, so d ln m/d ln V is 0.30. The net moment doesn't change.", "The remaining notes are on the crystal's structure and ground state.", "The crystal's structure is within 0.1 Å of space group Fm-3m.", "The crystal's relaxation began in space group P2_1/c with 20 atoms in the primitive cell, and ended within 0.03 Å of the higher symmetry of space group P4_2/mnm."]}, "run_times": {"this_property": ["r²SCAN+U relaxation in a fixed cell, 7 runs (20 atoms, 150 k-points, spin-polarised): from 35 s (1 step) to 2.0 min (4 steps) on 16 vCPUs (Intel Xeon), summing to 8.3 min.", "r²SCAN+U single point with band energies, 3 runs (20 atoms, 150 k-points, bands at 59 k-points, spin-polarised): 38 to 67 s each on 16 vCPUs (Intel Xeon), summing to 2.4 min.", "Together these used 2.8 vCPU-hours."]}}